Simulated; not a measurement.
{"material": "amorphous SiO₂/largely crystalline HfO₂ with an oxide layer of 50% La and 50% Ra", "family": "dipole layers between amorphous silica and largely crystalline hafnia", "design": {"dopant": "La", "codopant": "Ra", "share": 50}, "added_cations_1e14_per_cm2": {"La": 3.63, "Ra": 3.63}, "method": "Learned potentials made this structure. NEP89 quenched the two films, and PET-MAD relaxed them, and then, with every mass set to 25 u, melted the middle of the stack at 5000 K, held it at 3200 K for 4.5 ps, cooled it to 1400 K in 9 ps and then to 100 K, and relaxed it. r²SCAN at 500 eV (PAW, Γ point, dipole correction) then relaxed it for up to 12 steps, towards 0.12 eV/Å. Atoms tagged 0 stayed where the potentials put them, and those tagged 2 moved as one body. The undoped stacks' and crystalline oxides' values were calculated beforehand in the DFT code, with the same PAW files. A threshold shift is the vacuum step of a blank, which is the same stack with a layer of HfO₂, less this stack's.", "check_against_measurements": "This method missed its check: for six elements, differences between mean shifts were 0.32 V off, where 0.25 was allowed and predicting no change gives 0.44. That supports a large change's direction, and not its size. The other quantities are unchecked. No measured shift was compared for Ra.", "limits": "There is no silicon channel, gate metal or fixed charge, and the layer was put at the interface by hand. The potentials have no explicit long-range electrostatics. PET-MAD's energies favour large dipoles more than r²SCAN's do, so it probably exaggerates differences between layers. The slab's free faces can set its gap. The melt's height is fixed by an assumed volume for each oxide, which the added thickness mostly repeats.", "note": "This is one small glass. Its step scatters from glass to glass by 0.6 to 1.2 V, depending on the layer, so only the mean of many is a prediction. A state's shares are as the DFT code divides it among the atoms, and another division would give other shares.", "zero_of_the_shifts": "The blank only adds HfO₂ to HfO₂, which should shift nothing, yet its vacuum step lies 0.26 ± 0.05 V from that of the stack with no layer, for an unknown cause. So the zero of these shifts is unsure by about that much, and those from the blank were mostly more negative than the measured ones.", "threshold_shift_of_all_cells_V": {"mean": -1.103, "standard_error": 0.084, "cells": 127, "mean_from_the_stack_with_no_layer": -0.842}, "r2SCAN": {"vacuum_step_hafnia_less_silica_eV": 0.095, "slab_gap_eV": 2.442, "highest_filled_state_shares": {"O": 0.95, "Si": 0.0, "Hf": 0.05, "La": 0.0, "Ra": 0.0}, "lowest_empty_state_shares": {"O": 0.95, "Si": 0.0, "Hf": 0.03, "La": 0.02, "Ra": 0.0}, "threshold_shift_V": -1.093, "largest_force_left_eV_per_angstrom": 1.661, "dopants": {"La": {"effective_coordination_number": 5.34, "oxygen_bond_angstrom": 2.4, "share_of_its_oxygens_on_Si": 0.1, "share_of_its_oxygens_on_Hf": 0.9}, "Ra": {"effective_coordination_number": 6.77, "oxygen_bond_angstrom": 2.84, "share_of_its_oxygens_on_Si": 0.25, "share_of_its_oxygens_on_Hf": 0.82}}, "Si_O_Si_bridges": 45, "oxygens_on_one_Si": 4, "O_O_bonds": 1}, "structure_from_the_learned_potentials": {"cell_angstrom": [10.5, 10.5, 30.0], "elements": "O O Si Si Si Si O Si O O O Si O O O O O O O O Si Si Si Si O O O O O O O Si O O O O O O Si O Si O O O Si Si Si Si O O Si Si Si O O O Si O O O O O O Si Si Si O O O O O O Hf O O O Hf O Hf O O Hf Hf O Hf O O O O Hf O Hf Hf O O O O O O O O O O O O O O O O Hf O O Hf Hf O Hf O O O O Hf Hf Hf O Hf Hf Hf Hf O O O O O O Hf O O O O Hf Hf O O Hf O La O O Ra O La Ra O Ra La O O O O Ra O La", "tags": "010000111110011101010010010000100010011011011011111011111011000100110000112111222221222122211122112221212111111212222112121212211211222112112121111111111111111111", "positions_angstrom": [[1.488, 1.186, 7.0], [3.65, 1.385, 10.091], [5.208, 3.607, 6.344], [2.001, 6.512, 8.564], [0.108, 1.765, 7.694], [2.524, 10.424, 6.774], [0.507, 5.221, 11.419], [8.024, 1.322, 12.011], [1.636, 2.748, 11.209], [3.477, 1.409, 12.788], [7.068, 2.646, 12.293], [10.142, 4.735, 7.994], [2.964, 9.984, 8.292], [9.378, 9.328, 10.754], [6.765, 8.741, 10.518], [7.982, 0.28, 13.206], [0.076, 7.246, 5.2], [8.836, 7.71, 12.867], [6.92, 10.474, 6.212], [3.198, 9.434, 13.779], [5.449, 0.636, 6.546], [6.545, 5.991, 6.485], [4.505, 5.995, 11.47], [3.738, 6.014, 6.208], [5.057, 3.62, 7.96], [6.642, 3.921, 10.043], [7.717, 6.801, 5.729], [5.443, 2.107, 5.867], [2.614, 6.814, 5.376], [1.752, 9.341, 5.842], [2.17, 7.014, 10.055], [5.653, 4.68, 9.023], [9.348, 0.839, 7.185], [1.266, 7.563, 7.568], [4.739, 7.575, 11.364], [9.539, 5.99, 7.173], [3.376, 6.123, 7.793], [5.173, 10.077, 12.091], [9.513, 5.274, 10.747], [9.103, 8.836, 6.315], [4.27, 0.047, 13.355], [0.1, 1.659, 9.301], [10.342, 3.314, 7.214], [9.598, 1.856, 11.799], [6.908, 4.104, 11.618], [9.23, 7.217, 6.129], [2.69, 1.497, 11.396], [5.197, 9.065, 10.83], [4.516, 5.303, 10.002], [9.312, 4.429, 9.375], [0.403, 1.683, 10.879], [4.172, 0.146, 9.171], [1.626, 6.419, 11.474], [8.358, 4.844, 11.824], [9.346, 6.836, 10.372], [0.775, 7.716, 12.028], [9.659, 7.929, 11.551], [7.96, 9.428, 8.409], [1.398, 0.415, 11.328], [7.649, 0.72, 10.524], [6.523, 4.466, 5.918], [3.907, 4.44, 5.781], [3.986, 0.092, 6.026], [7.952, 9.7, 10.012], [1.427, 7.761, 5.952], [8.323, 10.082, 6.983], [5.747, 5.145, 12.254], [3.007, 5.853, 12.159], [5.176, 6.732, 6.018], [1.083, 5.178, 8.604], [6.45, 5.825, 8.136], [5.37, 0.556, 8.165], [7.411, 6.924, 20.506], [9.125, 5.466, 21.141], [7.569, 4.328, 22.978], [9.195, 8.024, 20.984], [9.588, 9.614, 19.753], [8.163, 8.366, 18.724], [7.57, 8.109, 24.357], [0.574, 6.863, 22.775], [4.069, 4.334, 22.987], [5.82, 5.445, 23.261], [4.068, 8.112, 24.362], [10.037, 2.923, 19.848], [5.82, 0.201, 23.269], [0.57, 4.333, 22.987], [9.319, 1.564, 24.749], [8.694, 8.742, 15.453], [2.318, 1.568, 24.757], [4.069, 2.864, 24.381], [5.82, 1.566, 24.747], [0.177, 6.606, 20.561], [6.377, 9.874, 18.939], [2.671, 2.948, 20.363], [2.32, 9.261, 24.794], [2.319, 4.013, 24.8], [4.426, 3.98, 18.264], [10.132, 3.82, 16.872], [9.316, 4.009, 24.799], [0.572, 9.587, 22.977], [4.062, 1.615, 22.794], [3.375, 8.898, 18.052], [2.318, 6.818, 24.74], [2.495, 0.366, 21.186], [7.568, 1.611, 22.792], [7.751, 3.103, 18.236], [6.201, 9.677, 16.932], [5.39, 3.068, 20.643], [0.844, 0.586, 19.102], [5.365, 5.611, 17.666], [5.785, 0.294, 21.165], [4.058, 6.863, 22.776], [9.454, 7.877, 17.134], [0.571, 8.111, 24.362], [5.822, 9.256, 24.789], [2.32, 0.206, 23.275], [7.57, 9.583, 22.971], [2.132, 5.676, 21.01], [4.244, 6.399, 16.273], [4.068, 9.588, 22.977], [1.572, 9.619, 17.755], [0.569, 2.864, 24.381], [4.234, 1.434, 20.583], [9.321, 6.814, 24.729], [0.908, 1.82, 20.666], [9.32, 5.444, 23.261], [2.319, 5.451, 23.266], [4.07, 4.607, 20.341], [4.848, 0.744, 18.797], [5.823, 4.01, 24.8], [6.138, 8.277, 14.543], [0.815, 8.342, 19.583], [5.818, 6.816, 24.727], [0.571, 1.616, 22.794], [7.569, 2.862, 24.377], [9.98, 6.153, 18.607], [9.606, 0.503, 21.203], [9.318, 9.254, 24.787], [7.993, 0.497, 19.188], [8.529, 4.834, 17.534], [9.321, 0.2, 23.27], [9.937, 9.793, 17.636], [7.568, 6.857, 22.773], [7.229, 10.037, 15.029], [5.241, 0.428, 14.586], [4.203, 8.692, 15.891], [6.025, 8.302, 20.141], [0.949, 7.917, 16.643], [1.765, 5.388, 17.325], [7.126, 5.869, 18.781], [7.474, 6.586, 14.371], [0.59, 9.788, 14.147], [7.948, 1.15, 15.911], [5.598, 2.203, 16.659], [7.797, 2.609, 20.562], [6.755, 4.854, 16.333], [4.06, 6.224, 19.151], [1.916, 0.157, 16.171], [8.973, 6.223, 16.07], [3.434, 8.24, 20.568], [5.798, 5.619, 21.176], [9.566, 1.701, 17.476]]}, "structure_after_r2SCAN": {"cell_angstrom": [10.5, 10.5, 30.0], "elements": "O O Si Si Si Si O Si O O O Si O O O O O O O O Si Si Si Si O O O O O O O Si O O O O O O Si O Si O O O Si Si Si Si O O Si Si Si O O O Si O O O O O O Si Si Si O O O O O O Hf O O O Hf O Hf O O Hf Hf O Hf O O O O Hf O Hf Hf O O O O O O O O O O O O O O O O Hf O O Hf Hf O Hf O O O O Hf Hf Hf O Hf Hf Hf Hf O O O O O O Hf O O O O Hf Hf O O Hf O La O O Ra O La Ra O Ra La O O O O Ra O La", "tags": "010000111110011101010010010000100010011011011011111011111011000100110000112111222221222122211122112221212111111212222112121212211211222112112121111111111111111111", "positions_angstrom": [[1.488, 1.186, 7.0], [3.65, 1.456, 9.979], [5.208, 3.607, 6.344], [2.001, 6.512, 8.564], [0.108, 1.765, 7.694], [2.524, 10.424, 6.774], [0.507, 5.329, 11.442], [8.095, 1.491, 11.96], [1.679, 2.962, 10.977], [3.596, 1.837, 12.624], [7.107, 2.767, 12.281], [10.142, 4.735, 7.994], [2.964, 9.984, 8.292], [9.44, 9.442, 10.688], [6.771, 8.946, 10.609], [8.079, 0.467, 13.167], [0.076, 7.246, 5.2], [8.913, 7.926, 12.84], [6.92, 10.474, 6.212], [3.098, 10.142, 14.008], [5.449, 0.636, 6.546], [6.545, 5.991, 6.485], [4.509, 6.055, 11.446], [3.738, 6.014, 6.208], [5.057, 3.62, 7.96], [6.652, 3.966, 10.052], [7.717, 6.801, 5.729], [5.443, 2.107, 5.867], [2.614, 6.814, 5.376], [1.752, 9.341, 5.842], [2.205, 7.045, 10.035], [5.653, 4.68, 9.023], [9.348, 0.839, 7.185], [1.266, 7.563, 7.568], [4.78, 7.636, 11.345], [9.539, 5.99, 7.173], [3.376, 6.123, 7.793], [4.94, 10.168, 12.114], [9.527, 5.384, 10.739], [9.103, 8.836, 6.315], [4.269, 0.493, 13.341], [0.094, 1.65, 9.29], [10.342, 3.314, 7.214], [9.655, 2.072, 11.762], [6.926, 4.223, 11.619], [9.23, 7.217, 6.129], [2.738, 1.744, 11.282], [5.18, 9.158, 10.883], [4.517, 5.339, 9.992], [9.326, 4.485, 9.396], [0.446, 1.863, 10.834], [4.172, 0.146, 9.171], [1.639, 6.511, 11.469], [8.351, 4.993, 11.797], [9.388, 6.945, 10.349], [0.837, 7.852, 11.978], [9.727, 8.056, 11.51], [7.96, 9.428, 8.409], [1.456, 0.659, 11.401], [7.737, 0.859, 10.475], [6.523, 4.466, 5.918], [3.907, 4.44, 5.781], [3.986, 0.092, 6.026], [7.988, 9.809, 10.006], [1.427, 7.761, 5.952], [8.323, 10.082, 6.983], [5.737, 5.222, 12.241], [3.021, 5.955, 12.168], [5.176, 6.732, 6.018], [1.083, 5.178, 8.604], [6.45, 5.825, 8.136], [5.37, 0.556, 8.165], [7.311, 7.489, 20.699], [9.041, 6.26, 21.188], [7.439, 5.12, 23.054], [9.048, 8.761, 20.896], [9.492, 10.416, 19.907], [8.381, 9.313, 18.33], [7.439, 8.901, 24.433], [0.444, 7.654, 22.851], [3.939, 5.126, 23.063], [5.69, 6.236, 23.337], [3.937, 8.904, 24.439], [9.923, 3.721, 19.966], [5.689, 0.992, 23.346], [0.439, 5.125, 23.063], [9.189, 2.355, 24.826], [8.727, 9.197, 15.425], [2.188, 2.36, 24.833], [3.939, 3.656, 24.457], [5.689, 2.357, 24.823], [0.133, 7.351, 20.579], [6.202, 10.798, 18.924], [2.528, 3.734, 20.357], [2.189, 10.052, 24.87], [2.189, 4.804, 24.876], [4.44, 4.673, 18.332], [10.142, 4.425, 16.978], [9.185, 4.8, 24.875], [0.442, 10.379, 23.053], [3.931, 2.407, 22.87], [3.342, 10.118, 18.012], [2.188, 7.61, 24.816], [2.37, 1.179, 21.218], [7.438, 2.402, 22.868], [7.692, 3.736, 18.194], [6.126, 10.425, 16.937], [5.262, 3.873, 20.832], [0.555, 1.238, 19.205], [5.361, 6.288, 17.779], [5.587, 0.953, 21.182], [3.927, 7.655, 22.853], [9.644, 8.284, 17.006], [0.441, 8.902, 24.438], [5.691, 10.048, 24.865], [2.189, 0.998, 23.351], [7.439, 10.375, 23.047], [2.021, 6.463, 21.032], [4.192, 7.0, 16.379], [3.937, 10.379, 23.053], [1.402, 10.308, 17.914], [0.439, 3.655, 24.458], [4.117, 2.259, 20.64], [9.19, 7.605, 24.805], [0.778, 2.599, 20.749], [9.189, 6.236, 23.337], [2.189, 6.242, 23.342], [3.932, 5.393, 20.4], [4.903, 1.791, 18.824], [5.692, 4.802, 24.876], [6.125, 8.77, 14.699], [0.75, 9.116, 19.576], [5.687, 7.608, 24.804], [0.441, 2.407, 22.87], [7.439, 3.653, 24.454], [10.038, 6.83, 18.598], [9.448, 1.306, 21.291], [9.188, 10.045, 24.863], [7.919, 1.197, 19.238], [8.536, 5.436, 17.623], [9.19, 0.992, 23.346], [9.502, 10.317, 17.716], [7.437, 7.649, 22.849], [7.229, 10.545, 15.073], [5.357, 0.926, 14.425], [4.198, 9.216, 15.968], [6.276, 9.02, 19.875], [1.06, 8.658, 16.658], [1.843, 5.794, 17.36], [7.211, 6.567, 18.866], [7.511, 7.087, 14.453], [0.391, 10.337, 14.085], [7.986, 1.705, 15.79], [5.668, 2.955, 16.507], [7.698, 3.303, 20.587], [6.797, 5.603, 16.392], [4.059, 6.981, 19.201], [0.934, 1.014, 16.437], [9.158, 6.694, 16.041], [3.528, 9.073, 20.651], [5.671, 6.428, 21.249], [9.564, 2.324, 17.367]]}, "run_times": ["melt and quench of 2 cells with the learned potential PET-MAD, 64 runs (162 atoms): 2,928 to 5,736 s each on 4 vCPUs (AMD EPYC, Intel Xeon).", "r²SCAN relaxation, 128 runs (162 atoms): 255 to 2,929 s each on 16 vCPUs (AMD EPYC, Intel Xeon).", "HSE06 single point, 4 runs (162 atoms): 498 to 577 s each on 16 vCPUs (AMD EPYC)."]}